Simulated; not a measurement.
{"material": "amorphous SiO₂/largely crystalline HfO₂ with an oxide layer of 50% Be and 50% Ga", "family": "dipole layers between amorphous silica and largely crystalline hafnia", "design": {"dopant": "Be", "codopant": "Ga", "share": 50}, "added_cations_1e14_per_cm2": {"Be": 3.63, "Ga": 3.63}, "method": "Learned potentials made this structure. NEP89 quenched the two films, and PET-MAD relaxed them, and then, with every mass set to 25 u, melted the middle of the stack at 5000 K, held it at 3200 K for 4.5 ps, cooled it to 1400 K in 9 ps and then to 100 K, and relaxed it. r²SCAN at 500 eV (PAW, Γ point, dipole correction) then relaxed it for up to 12 steps, towards 0.12 eV/Å. Atoms tagged 0 stayed where the potentials put them, and those tagged 2 moved as one body. The undoped stacks' and crystalline oxides' values were calculated beforehand in the DFT code, with the same PAW files. A threshold shift is the vacuum step of a blank, which is the same stack with a layer of HfO₂, less this stack's.", "check_against_measurements": "This method missed its check: for six elements, differences between mean shifts were 0.32 V off, where 0.25 was allowed and predicting no change gives 0.44. That supports a large change's direction, and not its size. The other quantities are unchecked. No measured shift was compared for Be. No measured shift was compared for Ga.", "limits": "There is no silicon channel, gate metal or fixed charge, and the layer was put at the interface by hand. The potentials have no explicit long-range electrostatics. PET-MAD's energies favour large dipoles more than r²SCAN's do, so it probably exaggerates differences between layers. The slab's free faces can set its gap. The melt's height is fixed by an assumed volume for each oxide, which the added thickness mostly repeats.", "note": "This is one small glass. Its step scatters from glass to glass by 0.6 to 1.2 V, depending on the layer, so only the mean of many is a prediction. A state's shares are as the DFT code divides it among the atoms, and another division would give other shares.", "zero_of_the_shifts": "The blank only adds HfO₂ to HfO₂, which should shift nothing, yet its vacuum step lies 0.26 ± 0.05 V from that of the stack with no layer, for an unknown cause. So the zero of these shifts is unsure by about that much, and those from the blank were mostly more negative than the measured ones.", "threshold_shift_of_all_cells_V": {"mean": 0.03, "standard_error": 0.076, "cells": 126, "mean_from_the_stack_with_no_layer": 0.293}, "r2SCAN": {"vacuum_step_hafnia_less_silica_eV": -0.334, "slab_gap_eV": 3.141, "highest_filled_state_shares": {"Si": 0.0, "O": 0.96, "Hf": 0.04, "Ga": 0.0, "Be": 0.0}, "lowest_empty_state_shares": {"Si": 0.51, "O": 0.48, "Hf": 0.0, "Ga": 0.0, "Be": 0.0}, "threshold_shift_V": -1.071, "largest_force_left_eV_per_angstrom": 0.067, "dopants": {"Be": {"effective_coordination_number": 3.26, "oxygen_bond_angstrom": 1.572, "share_of_its_oxygens_on_Si": 0.71, "share_of_its_oxygens_on_Hf": 0.64}, "Ga": {"effective_coordination_number": 4.18, "oxygen_bond_angstrom": 1.866, "share_of_its_oxygens_on_Si": 0.0, "share_of_its_oxygens_on_Hf": 1.0}}, "Si_O_Si_bridges": 39, "oxygens_on_one_Si": 17, "O_O_bonds": 0}, "structure_from_the_learned_potentials": {"cell_angstrom": [10.5, 10.5, 28.0], "elements": "Si O Si O O Si Si O Si O O O O Si O Si O O O O Si O Si O O Si Si Si O O O O Si O O Si O O O Si O O O Si O Si O O O O O O O Si Si O O O O O O O Si Si Si O Si O O Si O O O Hf O O O Hf Hf O Hf O O O O O O O O O O Hf O O O Hf O O O Hf O O O O O Hf O O O Hf O Hf O Hf Hf O Hf O O O O O Hf Hf O Hf Hf O O O Hf O Hf Hf O O Hf O O O Hf O Hf Hf O O Ga Ga Ga Be O O Be O Ga O Be Be O O O O", "tags": "000011000110111111111010000111101010110101001101010011001110000000001100122111212212122122211111112122112221221221221211122211112212211221222111111111111111111111", "positions_angstrom": [[4.75, 7.036, 8.615], [2.42, 5.132, 5.869], [0.911, 1.338, 6.134], [9.968, 1.146, 5.365], [9.403, 3.056, 11.689], [7.728, 6.035, 9.202], [4.015, 5.354, 6.246], [6.361, 6.863, 8.825], [9.177, 10.267, 5.798], [3.535, 7.024, 14.653], [6.138, 7.359, 14.628], [8.077, 5.046, 7.967], [6.925, 0.653, 15.259], [4.123, 0.159, 10.985], [7.404, 5.411, 10.658], [9.462, 7.87, 10.769], [0.287, 4.63, 9.991], [10.322, 7.595, 12.128], [4.505, 0.595, 9.41], [0.278, 8.663, 9.943], [1.773, 4.792, 9.32], [4.184, 5.686, 7.855], [3.79, 7.651, 11.482], [8.884, 2.545, 8.079], [4.571, 6.675, 5.458], [6.017, 2.934, 6.221], [1.333, 4.062, 6.462], [6.558, 1.355, 11.452], [2.774, 6.57, 12.168], [0.399, 7.006, 14.589], [0.684, 0.267, 15.3], [9.097, 10.41, 7.438], [0.341, 3.738, 11.359], [2.568, 8.235, 5.477], [2.949, 4.534, 10.329], [8.727, 3.839, 7.106], [7.975, 8.116, 11.323], [6.855, 1.479, 9.834], [7.56, 3.459, 6.017], [9.625, 7.436, 13.632], [10.188, 4.301, 6.469], [3.263, 1.138, 11.875], [1.618, 2.688, 5.628], [0.97, 7.788, 8.83], [1.733, 6.446, 8.956], [9.442, 1.406, 11.484], [4.386, 8.223, 7.554], [1.213, 2.443, 11.042], [6.209, 0.022, 7.473], [9.664, 0.874, 9.931], [0.701, 8.116, 7.296], [10.209, 9.089, 5.277], [1.109, 4.715, 12.459], [0.085, 1.19, 14.128], [6.171, 10.5, 5.843], [0.667, 1.459, 7.733], [9.141, 6.933, 9.417], [5.841, 5.126, 13.23], [4.074, 7.108, 10.015], [5.818, 1.536, 5.382], [7.659, 10.104, 5.268], [1.819, 3.884, 7.984], [4.148, 8.184, 5.932], [5.887, 1.155, 8.583], [1.2, 8.951, 5.991], [4.926, 4.071, 5.829], [9.696, 1.158, 8.324], [5.078, 9.391, 5.342], [7.91, 2.393, 17.048], [5.161, 3.673, 13.167], [1.77, 10.483, 6.003], [5.759, 2.565, 7.792], [2.412, 7.613, 19.153], [4.4, 2.445, 22.308], [0.399, 9.448, 20.72], [2.656, 2.656, 16.944], [6.932, 4.891, 16.8], [8.973, 9.291, 18.812], [7.066, 7.695, 21.205], [5.89, 2.713, 12.083], [4.402, 5.944, 22.307], [3.256, 0.696, 22.73], [7.985, 0.988, 12.048], [5.699, 7.693, 22.678], [9.806, 4.586, 17.963], [0.402, 5.947, 20.72], [5.65, 9.447, 20.722], [5.01, 2.946, 14.635], [0.447, 4.195, 22.675], [8.176, 2.445, 20.916], [8.178, 5.945, 20.915], [1.089, 4.055, 17.257], [7.549, 7.734, 19.17], [3.464, 0.822, 15.558], [1.739, 4.327, 15.261], [3.518, 5.87, 18.682], [7.515, 4.069, 19.105], [8.448, 0.713, 19.264], [8.506, 4.195, 22.728], [8.268, 6.044, 18.23], [5.647, 2.446, 20.721], [3.258, 7.696, 22.729], [10.379, 0.605, 12.58], [8.328, 9.752, 17.072], [0.396, 2.444, 20.717], [9.651, 2.444, 22.304], [3.255, 4.196, 22.732], [9.867, 7.326, 18.288], [5.697, 4.194, 22.677], [9.654, 9.444, 22.308], [2.501, 0.853, 18.936], [9.651, 5.944, 22.305], [0.45, 0.696, 22.677], [3.014, 2.668, 14.849], [1.815, 4.195, 21.204], [2.928, 9.446, 20.918], [9.047, 2.514, 18.666], [5.65, 5.944, 20.72], [4.724, 4.258, 18.455], [7.743, 7.233, 16.629], [1.483, 2.052, 13.678], [8.508, 0.697, 22.732], [4.402, 9.445, 22.306], [7.065, 0.695, 21.206], [5.148, 7.544, 12.37], [7.403, 9.064, 15.546], [1.171, 7.826, 17.684], [3.523, 4.004, 12.992], [2.925, 2.446, 20.919], [2.929, 5.944, 20.918], [1.637, 0.479, 17.032], [5.698, 0.697, 22.679], [1.814, 0.694, 21.203], [1.885, 5.909, 13.984], [2.219, 4.125, 19.047], [8.177, 9.446, 20.924], [1.816, 7.695, 21.204], [0.388, 9.704, 18.004], [8.508, 7.692, 22.731], [0.449, 7.696, 22.676], [7.064, 4.195, 21.204], [4.655, 6.814, 17.232], [7.04, 6.487, 12.267], [3.656, 2.462, 18.782], [9.308, 1.933, 14.723], [8.581, 6.212, 13.438], [3.965, 8.194, 16.108], [6.179, 6.354, 16.154], [6.358, 3.4, 17.691], [4.873, 7.034, 13.831], [5.25, 1.831, 17.63], [0.258, 2.137, 17.626], [8.098, 1.664, 15.634], [8.853, 8.714, 14.217], [5.256, 0.738, 16.055], [5.589, 0.086, 11.702], [1.922, 1.702, 12.123], [2.754, 4.8, 11.788], [3.383, 9.185, 11.18], [2.429, 9.003, 16.617], [5.357, 9.356, 16.17], [2.012, 5.958, 17.271]]}, "structure_after_r2SCAN": {"cell_angstrom": [10.5, 10.5, 28.0], "elements": "Si O Si O O Si Si O Si O O O O Si O Si O O O O Si O Si O O Si Si Si O O O O Si O O Si O O O Si O O O Si O Si O O O O O O O Si Si O O O O O O O Si Si Si O Si O O Si O O O Hf O O O Hf Hf O Hf O O O O O O O O O O Hf O O O Hf O O O Hf O O O O O Hf O O O Hf O Hf O Hf Hf O Hf O O O O O Hf Hf O Hf Hf O O O Hf O Hf Hf O O Hf O O O Hf O Hf Hf O O Ga Ga Ga Be O O Be O Ga O Be Be O O O O", "tags": "000011000110111111111010000111101010110101001101010011001110000000001100122111212212122122211111112122112221221221221211122211112212211221222111111111111111111111", "positions_angstrom": [[4.75, 7.036, 8.615], [2.42, 5.132, 5.869], [0.911, 1.338, 6.134], [9.968, 1.146, 5.365], [9.681, 2.945, 11.776], [7.77, 6.074, 9.177], [4.015, 5.354, 6.246], [6.361, 6.863, 8.825], [9.177, 10.267, 5.798], [4.008, 6.662, 14.621], [6.593, 7.135, 14.467], [8.077, 5.046, 7.967], [7.396, 0.372, 15.125], [4.335, 0.141, 11.085], [7.537, 5.465, 10.648], [9.634, 7.843, 10.746], [0.384, 4.603, 10.044], [10.586, 7.349, 11.966], [4.578, 0.58, 9.483], [0.353, 8.724, 9.932], [1.827, 4.806, 9.303], [4.184, 5.686, 7.855], [3.991, 7.634, 11.539], [8.884, 2.545, 8.079], [4.571, 6.675, 5.458], [6.017, 2.934, 6.221], [1.333, 4.062, 6.462], [6.784, 1.338, 11.373], [3.006, 6.502, 12.18], [0.806, 6.712, 14.467], [1.248, 0.115, 15.152], [9.097, 10.41, 7.438], [0.571, 3.662, 11.364], [2.568, 8.235, 5.477], [3.08, 4.584, 10.222], [8.727, 3.839, 7.106], [8.205, 8.153, 11.391], [6.982, 1.402, 9.747], [7.56, 3.459, 6.017], [10.045, 7.156, 13.525], [10.188, 4.301, 6.469], [3.581, 1.209, 11.987], [1.618, 2.688, 5.628], [0.97, 7.788, 8.83], [1.72, 6.444, 8.937], [9.66, 1.316, 11.495], [4.386, 8.223, 7.554], [1.459, 2.4, 10.922], [6.209, 0.022, 7.473], [9.767, 0.861, 9.915], [0.701, 8.116, 7.296], [10.209, 9.089, 5.277], [1.386, 4.608, 12.435], [0.484, 0.987, 14.023], [6.171, 10.5, 5.843], [0.667, 1.459, 7.733], [9.204, 6.989, 9.355], [6.029, 5.116, 13.193], [4.051, 7.254, 9.987], [5.818, 1.536, 5.382], [7.659, 10.104, 5.268], [1.819, 3.884, 7.984], [4.148, 8.184, 5.932], [5.887, 1.155, 8.583], [1.2, 8.951, 5.991], [4.926, 4.071, 5.829], [9.696, 1.158, 8.324], [5.078, 9.391, 5.342], [8.455, 2.06, 16.962], [5.389, 3.645, 13.013], [1.77, 10.483, 6.003], [5.759, 2.565, 7.792], [3.183, 7.292, 19.028], [5.283, 2.098, 22.191], [1.283, 9.101, 20.603], [3.227, 2.296, 16.795], [7.554, 4.584, 16.629], [9.583, 8.967, 18.614], [7.949, 7.348, 21.088], [6.151, 2.757, 11.898], [5.286, 5.596, 22.19], [4.14, 0.348, 22.613], [8.181, 0.953, 12.016], [6.582, 7.346, 22.56], [10.422, 4.258, 17.811], [1.285, 5.6, 20.602], [6.534, 9.1, 20.604], [5.314, 2.837, 14.429], [1.33, 3.848, 22.557], [9.059, 2.098, 20.799], [9.062, 5.598, 20.797], [1.712, 3.744, 17.192], [8.238, 7.388, 19.019], [4.004, 0.485, 15.367], [2.219, 3.98, 15.209], [4.206, 5.542, 18.533], [8.201, 3.765, 18.966], [9.011, 0.37, 19.1], [9.39, 3.848, 22.61], [8.908, 5.724, 18.031], [6.531, 2.099, 20.604], [4.142, 7.349, 22.612], [10.635, 0.437, 12.485], [8.947, 9.492, 16.889], [1.28, 2.097, 20.6], [10.535, 2.097, 22.187], [4.139, 3.848, 22.615], [10.502, 6.996, 18.064], [6.581, 3.847, 22.56], [10.538, 9.097, 22.191], [3.189, 0.488, 18.775], [10.534, 5.597, 22.188], [1.333, 0.349, 22.56], [3.42, 2.282, 14.68], [2.698, 3.848, 21.087], [3.812, 9.099, 20.8], [9.647, 2.179, 18.528], [6.534, 5.597, 20.603], [5.404, 3.918, 18.355], [8.319, 6.96, 16.447], [1.752, 1.964, 13.538], [9.392, 0.35, 22.615], [5.285, 9.098, 22.189], [7.948, 0.348, 21.089], [5.4, 7.426, 12.31], [7.92, 8.806, 15.442], [1.84, 7.522, 17.648], [3.776, 3.985, 12.834], [3.809, 2.099, 20.802], [3.812, 5.597, 20.8], [2.201, 0.173, 16.912], [6.582, 0.35, 22.562], [2.698, 0.347, 21.085], [2.333, 5.609, 14.005], [2.931, 3.8, 18.917], [9.06, 9.098, 20.807], [2.7, 7.348, 21.086], [0.994, 9.396, 17.902], [9.391, 7.345, 22.614], [1.332, 7.349, 22.559], [7.948, 3.848, 21.086], [5.293, 6.457, 17.057], [7.352, 6.52, 12.298], [4.278, 2.126, 18.607], [9.721, 1.683, 14.663], [8.921, 5.998, 13.356], [4.541, 7.855, 15.996], [6.802, 6.044, 15.951], [6.977, 3.12, 17.581], [5.282, 6.594, 13.714], [5.836, 1.539, 17.448], [0.868, 1.808, 17.547], [8.546, 1.365, 15.55], [9.335, 8.486, 14.087], [5.757, 0.398, 15.956], [5.832, 0.076, 11.707], [2.206, 1.754, 12.025], [2.955, 4.83, 11.686], [3.6, 9.204, 11.413], [2.984, 8.672, 16.461], [5.897, 9.046, 16.169], [2.637, 5.655, 17.167]]}, "run_times": ["melt and quench of 2 cells with the learned potential PET-MAD, 64 runs (162 atoms): 2,162 to 5,181 s each on 4 vCPUs (AMD EPYC, Intel Xeon).", "r²SCAN relaxation, 127 runs (162 atoms): 99 to 544 s each on 16 vCPUs (AMD EPYC, Intel Xeon).", "HSE06 single point, 4 runs (162 atoms): 390 to 727 s each on 16 vCPUs (AMD EPYC, Intel Xeon)."]}